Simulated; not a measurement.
{"formula": "Ba12Cl5F19", "space_group": "P-62m", "property": "lattice thermal conductivity", "of": {"temperature_K": 300}, "method": {"name": "the phonons' Boltzmann equation with three-phonon, four-phonon and isotope scattering, and wave-like tunnelling between branches, on forces from r²SCAN", "program": "The DFT code, phono3py 4.13 and FourPhonon 1.3, with our own scripts for the force constants", "known_error": "In our tests near 300 K, some in PBEsol, crystals that were too anharmonic for this method or had imaginary modes came out at 0.3 to 4 times the measured value."}, "notes": ["The crystal is taken as perfectly ordered, and any mixing of its elements on one kind of site, as in a solid solution, would usually lower the conductivity, and greatly if their masses differ widely.", "An element's sites are numbered in the order in which the structure lists them.", "Wavevectors q are in the reciprocal axes of the conventional cell.", "The remaining notes are on the crystal's structure and ground state.", "The gap of a halide in r²SCAN is typically 25 to 35% too narrow, by our tests."], "caution": "Some of these results are doubtful; see the notes after them.", "values": {"conductivity_W_per_m_K": null}, "structure": {"cell": {"a": 14.08, "c": 4.266}, "sites": [["Ba", "3f", 0.178, 0, 0], ["Ba", "3f", 0.6267, 0, 0], ["Ba", "6k", 0.1662, 0.4755, 0.5], ["Cl", "2c", "1/3", "2/3", 0], ["Cl", "3g", 0.8113, 0, 0.5], ["F", "1a", 0, 0, 0], ["F", "3f", 0.4386, 0, 0], ["F", "3g", 0.2797, 0, 0.5], ["F", "6j", 0.1823, 0.3759, 0], ["F", "6k", 0.1256, 0.6382, 0.5]], "relaxed_in": "r²SCAN", "starting_structure": "a calculated one from the Materials Project"}, "ground_state": {"method": "r²SCAN", "program": "dft", "energy_above_hull_meV_per_atom": 5, "magnetic_order": "none"}, "notes_on_the_results": {"notes": ["The conductivity isn't settled, since at 300 K the calculated widths of its phonons are on average 9.9% of their frequencies, and we trust this perturbation theory only up to 8%. Without four-phonon scattering, whose calculated rates are unsure once they are so high, the mean width would be 4.2%. The fitted force constants give no imaginary phonon.", "The solution itself came to 0.59 W/(m K), as a mean over directions. That and the figures below may be far off, and count as no values. In our tests, crystals that were too anharmonic mostly came out at 0.4 to 0.9 times their measured conductivities, but CuI at 4 times. The force constants were fitted to the forces in 40 randomly displaced supercells, with Born charges found by perturbation theory with r²SCAN.", "By direction, the solution came to 0.57 W/(m K) in the plane of a and b, and 0.64 along c.", "The heat capacity is 1.91 MJ/(m³ K). In displacements as large as classical thermal motion's, the cubic forces are 21% of the harmonic ones. The strongest bonds set that figure, which says little of a loosely held atom. Over all the modes, most of which carry little heat, the phonons' widths are on average 9.9% of their frequencies, and would be 4.2% without four-phonon scattering. Four-phonon collisions make 35% of the scattering of those that carry the heat.", "Half of the heat is carried by phonons below 31 cm⁻¹, and nine tenths below 184, in a spectrum that reaches 348. Half is carried by free paths of over 5.4 nm, in modes that hold 0.46% of the heat capacity. Half is carried by phonons that are faster than 1.9 km/s, and half by those that live longer than 3.8 ps. These medians follow whichever modes still carry the heat, so more scattering can raise them.", "By frequency, in steps of 25 cm⁻¹ from zero, the shares of the heat are 47, 23, 7, 6, 3, 3, 1, 1, 2 and 4%, with 4% above 250. By branch, counted from the lowest at each wavevector, the first 6 carry 16, 36, 6, 6, 5 and 1%, and the other 102 together 30%.", "These are the 8 modes with the largest shares of the heat on this mesh of 117 wavevectors, each with its number of equivalent wavevectors, its frequency, speed and lifetime, and their joint share: branch 2 at q = (1/3, 0, 0), ×6, 19 cm⁻¹, 2.1 km/s, 16 ps, 16.6%; branch 2 at q = (1/3, 0, 1/13), ×12, 23 cm⁻¹, 2.0 km/s, 7.1 ps, 10.8%; branch 1 at q = (1/3, 0, 1/13), ×12, 22 cm⁻¹, 1.9 km/s, 5.6 ps, 7.7%; branch 3 at q = (0, 0, 1/13), ×2, 24 cm⁻¹, 3.9 km/s, 6.0 ps, 4.2%; branch 2 at q = (1/3, 0, 2/13), ×12, 31 cm⁻¹, 1.8 km/s, 4.4 ps, 4.1%; branch 5 at q = (1/3, 0, 1/13), ×12, 43 cm⁻¹, 3.0 km/s, 1.2 ps, 4.1%; branch 1 at q = (1/3, 0, 0), ×6, 18 cm⁻¹, 1.9 km/s, 3.9 ps, 3.4%; branch 4 at q = (1/3, 0, 0), ×6, 38 cm⁻¹, 2.1 km/s, 2.5 ps, 2.6%. The modes nearest Γ also stand for the longer waves that the mesh misses, so their shares, and those of the lowest frequencies, depend on the mesh. The four-phonon rates are sampled at random, so the lifetime and share of a mode that is scattered mostly that way can be far off.", "It would be 34% higher without four-phonon scattering, the same with one isotope of each element, and the same by relaxation times. Tunnelling between modes gives 56% of it, or 0.33 W/(m K), which is left out of the shares of the heat above. Our own correction for the longest sound waves, which phono3py's mesh samples poorly, gives 9% of the conductivity. In grains of 100 nm, whose walls scatter every phonon, it is 0.57 W/(m K), or 97% as much. That includes 0.33 W/(m K) of tunnelling, which was calculated again with the walls' scattering added to the modes' widths. Of the heat in those grains, tunnelling aside, half is carried below 37 cm⁻¹ and nine tenths below 215, and the lowest three branches carry 53%. With tunnelling, the conductivity within such a grain is 0.54 W/(m K) along a, 0.54 along b and 0.62 along c. Tunnelling isn't calculated again for the mean values without four-phonon scattering and with one isotope of each element, but is held at 0.33 W/(m K).", "By the fitted force constants, the lowest optical mode at Γ is 44 cm⁻¹, moving the atoms mostly along c, with 82% of its kinetic energy on Ba (50% on Ba3 and 25% on Ba2) and 16% on F; and the lowest mode of the waves that double the cell, at M, is 26 cm⁻¹, moving the atoms mostly along c, with 79% of its kinetic energy on Ba (43% on Ba3 and 21% on Ba2) and 16% on F. Under 40 cm⁻¹ the fit can be off by tens of cm⁻¹, and can hide a weak instability. A mode can be low because its atoms are heavy, so these shares needn't show which atom is held most loosely.", "At 300 K its phonons are strongly damped. Heat then also shifts their frequencies, which is left out, and can change the value by a third or more.", "A separate calculation of its harmonic spectrum, by frozen waves, found no imaginary mode at its own wavevectors."]}, "run_times": {"this_property": ["Drawing of randomly displaced supercells: 2 s on 4 vCPUs (AMD EPYC).", "r²SCAN single point, 44 runs: from 7 s (108 atoms, 1 k-point) to 67 s (180 atoms, 4 k-points) on 16 vCPUs, summing to 15 min.", "r²SCAN DFPT permittivity and Born charges with their ground state (36 atoms, 24 k-points, further k-points of its own for the field's response): 31 s on 16 vCPUs (AMD EPYC).", "phono3py and FourPhonon, phonon Boltzmann transport with three-phonon scattering and randomly sampled four-phonon processes, after a fit of force constants to given forces (36 atoms, 117 three-phonon q-points): 6.3 min on 16 vCPUs (AMD EPYC).", "Together these used 5.9 vCPU-hours."]}}